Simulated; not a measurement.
{"formula": "EuVF6", "space_group": "R-3", "property": "magnetic ground state among collinear orders", "method": {"name": "r²SCAN+U (U = 1 eV on V)", "program": "dft", "known_error": "On oxides and halides with a U in our tests, it told rightly whether a magnet has a net moment or is an antiferromagnet in 158 of 184, missed measured ordered moments by 0.3 μB on average, and gave an order to 10 of 11 that really have none. Its competing phases and elements may have used any of our builds. Put on one zero, their energies agreed within 0.13 meV per atom in nine of ten, but about one magnetic run in fifty ended in another state."}, "notes": ["The moments are spins alone, and a site's is that within a sphere whose radius is about 0.4 of its atom's shortest bond.", "The polarisation is averaged over about 0.1 eV.", "r²SCAN can make the volume of a compound of divalent Eu 5% too small. It also binds trivalent Eu too weakly, by about 0.6 eV for each Eu atom beyond its usual error, in our test against measurement."], "caution": "Some of these results are doubtful; see the notes after them.", "values": {"magnetic_order": "ferromagnetic", "kind_of_order_is_decided_in_this_method": false, "net_moment_μB_per_formula_unit": 8.0, "magnetisation_T": 0.75, "site_moments_μB": {"Eu": 6.15, "V": 1.33}, "spin_polarisation_at_fermi_level_percent": 100, "whole_band_gap_of_the_insulating_spin_eV": 6.12, "list_of_orders": [{"order": "parallel spins", "energy_meV_per_magnetic_atom": 0}, {"order": "spins opposed in all of the V–V pairs at 5.30 Å, none at 5.41 Å and all of the Eu–V pairs at 3.92 Å", "energy_meV_per_magnetic_atom": 6.1}, {"order": "spins opposed in all of the V–V pairs at 5.30 Å, all at 5.41 Å and none of the Eu–V pairs at 3.92 Å", "energy_meV_per_magnetic_atom": 7.0}, {"order": "Eu opposed to V (spins opposed in none of the V–V pairs at 5.30 Å, none at 5.41 Å and all of the Eu–V pairs at 3.92 Å)", "energy_meV_per_magnetic_atom": 42}]}, "structure": {"cell": {"a": 5.39, "c": 14.739}, "sites": [["Eu", "3a", 0, 0, 0], ["V", "3b", 0, 0, 0.5], ["F", "18f", 0.0362, 0.3909, 0.2425]], "relaxed_in": "r²SCAN+U (U = 1 eV on V)", "starting_structure": "a calculated one, made by putting other elements into a structure from the Materials Project or the Crystallography Open Database and relaxing it with the learned potential PET-OMat"}, "ground_state": {"method": "r²SCAN+U", "program": "dft", "energy_above_hull_meV_per_atom": 35}, "notes_on_the_results": {"notes": ["By their coarse meshes of k-points, the list's energies can be several meV off.", "The crystal's relaxation moved far from the starting structure.", "Its Eu has a moment of about 6 μB, which marks it as trivalent, or nearly so. The real trivalent ion has no moment in its ground state, since its orbital moment, which is left out here, cancels its spin. r²SCAN+U also puts its one empty majority-spin 4f level at or just above the Fermi level, which closes any real gap or makes it far too narrow.", "The magnetic order is undecided, since the lowest states are too close to rank with confidence. One of them has opposed spins and no net moment, and the values are for another.", "This is the lowest state found from 17 collinear starts. The list's distances and energies, per Eu or V atom, are from rougher runs with fewer k-points, on the structure relaxed from parallel spins. With the two compared states relaxed and with the full k-points, the best other state lies 3.6 meV per Eu or V atom higher. The list leaves out further states, from +7.3 up.", "In its magnetic order, a distortion strains the crystal by up to 2.5% and shifts atoms by up to 0.06 Å, which is averaged out in the structure that is given.", "The electrons with a U may settle in several states, and this is the lowest that a search found in this cell. A run that starts from free atoms' orbitals, with high parallel spins, ends instead in another metallic state. That lies 23 meV per atom above the lowest state that a search of the orbitals finds, with both on a starting guess that a learned potential had relaxed and DFT hadn't.", "It is a half-metal, with its gap in the minority spin. r²SCAN puts europium's filled 4f states too high, which often closes a gap, and then makes its magnetic order and spin polarisation unreliable. In that functional the crystal's electrons nearly fill whole bands, so the real one may well be a semiconductor."]}}